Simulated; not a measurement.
{"formula": "CuAu14Si", "space_group": "Amm2", "property": "Bader charges", "method": {"name": "r²SCAN, with Bader's analysis of the density", "program": "our DFT code", "known_error": "In our tests on over 100 crystals, our DFT code's and VASP's mean charges of an element differed by 0.01 e in the median, and by about 0.3 e at most, in perchlorates, where our DFT code's match a calculation with all the electrons."}, "notes": ["Sites are numbered by element in the order of the structure's list, and are given only where an element's atoms differ by 0.05 e or more.", "A Bader charge is not an oxidation state: in a salt it's usually smaller, and in an alloy it also counts how the atoms share the space.", "Our own script averages the atoms' charges, and gives any maximum of the density on a bond between two like atoms of a non-metal or metalloid to those atoms.", "Electrons between the atoms, as in an electride, count as an atom's unless the density has a maximum there.", "The values leave out spin–orbit coupling."], "structure": {"cell": {"a": 8.715, "b": 7.111, "c": 8.884}, "sites": [["Cu", "2a", 0, 0, 0], ["Au", "2b", 0.5, 0, 0.0155], ["Au", "2b", 0.5, 0, 0.5485], ["Au", "4c", 0.2379, 0, 0.2123], ["Au", "4c", 0.2703, 0, 0.7811], ["Au", "4d", 0, 0.2109, 0.738], ["Au", "4e", 0.5, 0.2191, 0.2842], ["Au", "8f", 0.2168, 0.2102, 0.4965], ["Si", "2a", 0, 0, 0.4037]], "relaxed_in": "r²SCAN", "starting_structure": "a calculated one from the Alexandria database"}, "values": {"mean_charges_e": {"Cu": 0.43, "Au": -0.1, "Si": 1.01}, "charges_of_unlike_sites_e": {"Au1": -0.03, "Au2": -0.03, "Au3": -0.12, "Au4": -0.03, "Au5": -0.2, "Au6": -0.03, "Au7": -0.15}, "mean_basin_volumes_Å3": {"Cu": 11.5, "Au": 18.1, "Si": 10.6}}, "ground_state": {"method": "r²SCAN", "program": "our DFT code", "energy_above_hull_meV_per_atom": 50, "magnetic_order": "none"}, "run_times": {"this_property": ["Our DFT code, r²SCAN single point with Bader charges (16 atoms, 360 k-points): 45 s on 16 vCPUs (Intel Xeon)."]}}